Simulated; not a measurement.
{"formula": "SnSe", "space_group": "Pnma", "property": "the elastic constants, and the bulk, shear and Young's moduli", "method": {"name": "small strains, starting from the crystal as relaxed in r²SCAN+D3", "program": "our DFT code", "run_in": "r²SCAN+D3", "as_run": ["Our DFT code strained the relaxed crystal, in r²SCAN+D3."], "by_quantity": ["bulk modulus: r²SCAN+D3, Hill's mean"], "in_general": "The cell is strained slightly along each independent direction, its atoms are relaxed, and the elastic constants are read from the stresses, in the ground state's own method and magnetic order. The moduli are Hill's means for a dense polycrystal at 0 K. They say how a perfect crystal gives at first, and nothing of when it yields or breaks. Our DFT code, VASP or ABINIT gives the forces and stresses, and our own scripts fit the constants to them. Outside our DFT code they also relax the atoms, and they correct VASP's stress for its cutoff."}, "notes": ["Our DFT code strained the relaxed crystal, in r²SCAN+D3."], "structure": {"cell": {"a": 11.527, "b": 4.115, "c": 4.595}, "sites": [["Sn", "4c", 0.1179, 0.25, 0.118], ["Se", "4c", 0.3534, 0.25, 0.0139]], "relaxed_in": "r²SCAN+D3", "starting_structure": "a calculated one from the Materials Project"}, "values": {"bulk_modulus_in_GPa": 27, "shear_modulus_in_GPa": 19, "Young's_modulus_in_GPa": 46}, "notes_on_the_results": {"notes": ["Elastic constants in GPa (atoms relaxed under strains of about 1%, x along a and y in the plane of a and b): C₁₁ = 50.3, C₁₂ = 8.7, C₁₃ = 13.7, C₂₂ = 73.3, C₂₃ = 28.2, C₃₃ = 30.5, C₄₄ = 34.7, C₅₅ = 20.9, C₆₆ = 18.6.", "A polycrystal, by Hill's mean: bulk modulus 26.7 GPa, shear modulus 19.0 GPa, Young's modulus 46.1 GPa, Poisson's ratio 0.21."]}, "run_times": {"this_calculation": ["Our DFT code, r²SCAN+D3 relaxation in a fixed cell for the elastic constants, 6 runs (8 atoms, 80 k-points): from 13 s to 85 s (both of those: 5 steps) on 16 vCPUs (Intel Xeon), summing to 4.6 min.", "Our DFT code, r²SCAN+D3 relaxation in a fixed cell for the elastic constants (8 atoms, 80 k-points, 3 steps): 68 s on 4 vCPUs (Intel Xeon).", "Together these used 78 vCPU-minutes."]}}